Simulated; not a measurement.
{"formula": "Pd4Au3Pb", "space_group": "I4/mmm", "property": "Bader charges", "method": {"name": "r²SCAN, with Bader's analysis of the density", "program": "our DFT code", "known_error": "In our tests on over 100 crystals, our DFT code's and VASP's mean charges of an element differed by 0.01 e in the median, and by about 0.3 e at most, in perchlorates, where our DFT code's match a calculation with all the electrons."}, "notes": ["Sites are numbered by element in the order of the structure's list, and are given only where an element's atoms differ by 0.05 e or more.", "A Bader charge is not an oxidation state: in a salt it's usually smaller, and in an alloy it also counts how the atoms share the space.", "Our own script averages the atoms' charges, and gives any maximum of the density on a bond between two like atoms of a non-metal or metalloid to those atoms.", "Electrons between the atoms, as in an electride, count as an atom's unless the density has a maximum there.", "The values leave out spin–orbit coupling."], "structure": {"cell": {"a": 4.268, "c": 14.844}, "sites": [["Pd", "8g", 0, 0.5, 0.1263], ["Au", "2a", 0, 0, 0], ["Au", "4e", 0, 0, 0.2484], ["Pb", "2b", 0, 0, 0.5]], "relaxed_in": "r²SCAN", "starting_structure": "a calculated one from the Alexandria database"}, "values": {"mean_charges_e": {"Pd": -0.03, "Au": -0.19, "Pb": 0.7}, "charges_of_unlike_sites_e": {"Au1": -0.29, "Au2": -0.13}, "mean_basin_volumes_Å3": {"Pd": 15.8, "Au": 18.1, "Pb": 17.6}}, "ground_state": {"method": "r²SCAN", "program": "our DFT code", "energy_above_hull_meV_per_atom": 19, "magnetic_order": "none"}, "run_times": {"this_property": ["Our DFT code, r²SCAN single point with Bader charges (8 atoms, 800 k-points): 39 s on 4 vCPUs (Intel Xeon)."]}}